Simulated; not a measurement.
{"formula": "Na3Fe2Br8", "space_group": "C2/m", "property": "relaxed structure and formation energy", "method": {"name": "r²SCAN+U+rVV10 (U = 2.5 eV on Fe)", "program": "dft", "known_error": "On oxides and halides with a U in our tests, it missed measured formation enthalpies by 0.03 eV per atom and volumes by 2% on average. Its competing phases and elements may have used any of our builds. Put on one zero, their energies agreed within 0.13 meV per atom in nine of ten, but about one magnetic run in fifty ended in another state."}, "notes": ["A learned potential took the relaxation's first steps, and DFT finished it. No distortion of lower symmetry was looked for, except any that an order of spins or orbitals brings, so the crystal may be unstable against one.", "The hull is built from a list of measured and predicted phases of these elements, in the same method. Most of those were relaxed by a learned potential and then loosely by DFT, which in a few left the potential's cell as it was.", "The energies of the metals with a U, and of O₂, F₂ and Cl₂, each have a shift that is fitted to measured formation enthalpies.", "The states at the Fermi level are averaged over about 0.1 eV.", "A label such as Na1 counts that element's sites, in the structure's order.", "The formation energy is relative to bcc Na, Fe's fitted energy and solid Br₂.", "Our list of phases has no other structure of this formula, so none was compared.", "r²SCAN+U+rVV10 can choose the wrong magnetic order, or give one to a crystal that really has none."], "caution": "Some of these results are doubtful; see the notes after them.", "values": {"formation_energy_eV_per_atom": -1.16, "energy_above_hull_meV_per_atom": 66, "band_gap_eV": 0.0, "states_at_fermi_level_per_eV_per_atom": 0.41, "unenhanced_sommerfeld_coefficient_mJ_per_K2_per_mol_of_atoms": 0.97, "density_g_per_cm3": 3.6, "volume_Å3_per_atom": 29.11, "magnetic_order": "ferromagnetic", "kind_of_order_is_decided_in_this_method": false, "net_moment_μB_per_formula_unit": 9.0, "dimensions_of_bonding": 3, "is_polar": false, "nearest_neighbours_Å": {"Fe–Br": 2.4, "Na–Br": 2.9}, "neighbours": {"Na1": "6 Br (2 at 2.94 and 4 at 2.95 Å) [NaBr₆ octahedron, angles 85 to 95°]", "Na2": "6 Br (2 at 2.90, 2 at 2.92 and 2 at 2.94 Å) [NaBr₆ octahedron, angles 81 to 97°]", "Fe": "4 Br (3 at 2.40 and 1 at 2.46 Å) [FeBr₄ tetrahedron, angles 104 to 113°]", "Br1": "1 Fe at 2.46 Å and 3 Na at 2.94 Å", "Br2": "1 Fe at 2.40 Å and 2 Na at 2.90 Å", "Br3": "1 Fe at 2.40 Å and 2 Na at 2.92 and 2.95 Å"}, "shortest_distances_of_other_pairs_Å": {"Na–Na": 3.86}, "lowest_mixture_of_other_formulas": [{"formula": "NaBr", "space_group": "Fm-3m", "share_of_atoms": 0.462, "formation_energy_eV_per_atom": -1.8, "structure_is_from": "the Materials Project"}, {"formula": "FeBr3", "space_group": "R-3", "share_of_atoms": 0.308, "formation_energy_eV_per_atom": -0.658, "structure_is_from": "the Materials Project"}, {"formula": "FeBr2", "space_group": "P-3m1", "share_of_atoms": 0.231, "formation_energy_eV_per_atom": -0.838, "structure_is_from": "the Materials Project"}], "energy_above_that_mixture_meV_per_atom": 66}, "structure": {"cell": {"a": 13.702, "b": 8.311, "c": 7.123, "beta": 111.11}, "sites": [["Na", "2a", 0, 0, 0], ["Na", "4h", 0, 0.2681, 0.5], ["Fe", "4i", 0.3157, 0, 0.8721], ["Br", "4i", 0.1235, 0, 0.7382], ["Br", "4i", 0.3608, 0, 0.2304], ["Br", "8j", 0.1283, 0.2617, 0.2497]], "relaxed_in": "r²SCAN+U+rVV10 (U = 2.5 eV on Fe)", "before_relaxation": {"source": "a calculated one from the Alexandria database", "space_group": "C2/m", "cell": {"a": 13.761, "b": 8.612, "c": 7.319, "beta": 110.69}, "sites": [["Na", "2a", 0, 0, 0], ["Na", "4h", 0, 0.2699, 0.5], ["Fe", "4i", 0.3151, 0, 0.8715], ["Br", "4i", 0.124, 0, 0.7353], ["Br", "4i", 0.3627, 0, 0.2191], ["Br", "8j", 0.1295, 0.2689, 0.2442]]}}, "notes_on_the_results": {"notes": ["Through its 6 Br, each Na shares edges with 4 Na, and corners with 6 Fe. Through its 4 Br, Fe shares corners with 9 Na.", "The magnetic order is undecided, since the lowest states are too close to rank with confidence.", "Occupations of the d shells' natural orbitals, out of 1 for each spin, with U = 2.5 eV on Fe: Fe, majority 1.00 × 5 and minority 0.66, 0.15 × 2, 0.11, 0.08.", "The electrons with a U may settle in several states, and this is the lowest that a search found in this cell.", "The crystal comes out as a metal with its U, which suits insulators: a U favours moments, and an order of charges or orbitals that would open a gap can be missed."]}, "run_times": {"relaxation_and_ground_state": ["The learned potential PET-OMat, first guess at the structure, which DFT may not use (13 atoms): 8 s on 4 vCPUs (AMD EPYC).", "r²SCAN+U+rVV10 single point, 5 runs (13 atoms, spin-polarised): from 17 s (18 k-points, light settings) to 53 s (30 k-points) on 4 vCPUs (Intel Xeon), summing to 2.8 min.", "r²SCAN+U+rVV10 single point, 19 runs: from 9 s (13 atoms, 80 k-points, spin-polarised, light settings) to 1.7 min (26 atoms, 126 k-points, spin-polarised) on 16 vCPUs, summing to 7.4 min.", "r²SCAN+U+rVV10 search for the lowest filling of the orbitals, 2 runs (13 atoms, 9 k-points, spin-polarised, light settings): 52 s to 9.4 min each on 4 vCPUs (Intel Xeon).", "r²SCAN+U+rVV10 relaxation (13 atoms, 105 k-points, spin-polarised, 6 steps): 46 s on 16 vCPUs (Intel Xeon).", "r²SCAN+U+rVV10 single point (52 atoms, 20 k-points, spin-polarised, light settings): 82 min on 16 vCPUs (Intel Xeon).", "r²SCAN+U+rVV10 single point with band energies, 2 runs (13 atoms, 252 k-points, spin-polarised): 29 s (bands at 5 k-points) and 77 s (bands at 185 k-points) on 16 vCPUs (Intel Xeon).", "Together these used 25 vCPU-hours."]}}